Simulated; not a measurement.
{"formula": "Bi2MgRhO6", "space_group": "P2_1/c", "property": "relaxed structure and formation energy", "method": {"name": "r²SCAN", "program": "dft", "known_error": "On oxides and halides in our tests, it missed measured formation enthalpies by 0.07 eV per atom and volumes by 1% on average. Its competing phases and elements may have used any of our builds. Put on one zero, their energies agreed within 0.13 meV per atom in nine of ten, but about one magnetic run in fifty ended in another state."}, "notes": ["A learned potential took the relaxation's first steps, and DFT finished it. No distortion of lower symmetry was looked for, except any that an order of spins or orbitals brings, so the crystal may be unstable against one.", "The values with spin–orbit coupling rest on a further run, with no atom moved and the spins started along c. All the others leave it out. In our tests on four compounds of Pb, formation energies lay 0.12 eV per atom below measured enthalpies on average without the coupling, and 0.03 below with it.", "The hull is built from a list of measured and predicted phases of these elements, in the same method. Most of those were relaxed by a learned potential and then loosely by DFT, which in a few left the potential's cell as it was.", "In our tests the cohesive energies of 22 transition metals missed by 0.4 eV per atom on average, and a compound carries its elements' errors in proportion.", "Without spin–orbit coupling, which lowers free atoms of Tl, Pb, Bi and Po, the cohesive energy is too high.", "The states at the Fermi level are averaged over about 0.1 eV.", "A label such as O1 counts that element's sites, in the structure's order.", "The formation energy is relative to rhombohedral Bi, hcp Mg, fcc Rh and O₂ molecules.", "Our list of phases has no other structure of this formula, so none was compared.", "Without a U, r²SCAN can turn an insulating oxide or halide with moments into a metal.", "The magnetic orders were compared without spin–orbit coupling, which is strong on Rh, and can change which is lowest.", "r²SCAN can give a metal moments that are too large, or that the real one lacks, and can choose the wrong order."], "values": {"formation_energy_eV_per_atom": -1.495, "energy_above_hull_meV_per_atom": 40, "cohesive_energy_eV_per_atom": 4.37, "band_gap_eV": 0.0, "states_at_fermi_level_per_eV_per_atom": 0.23, "unenhanced_sommerfeld_coefficient_mJ_per_K2_per_mol_of_atoms": 0.54, "density_g_per_cm3": 8.71, "volume_Å3_per_atom": 12.22, "magnetic_order": "ferromagnetic", "kind_of_order_is_decided_in_this_method": true, "net_moment_μB_per_formula_unit": 1.0, "formation_energy_with_spin_orbit_eV_per_atom": -1.403, "band_gap_with_spin_orbit_eV": 0.0, "states_at_fermi_level_with_spin_orbit_per_eV_per_atom": 0.25, "dimensions_of_bonding": 3, "is_polar": false, "nearest_neighbours_Å": {"Rh–O": 2.0, "Mg–O": 2.07, "Bi–O": 2.28}, "neighbours": {"Bi": "8 O (6 at 2.28 to 2.53 and 2 at 2.91 to 2.93 Å) [1 more O at 3.29 Å]", "Mg": "6 O (2 at 2.07, 2 at 2.09 and 2 at 2.12 Å) [MgO₆ octahedron, angles 83 to 97°]", "Rh": "6 O (2 at 2.00, 2 at 2.01 and 2 at 2.03 Å) [RhO₆ octahedron, angles 85 to 95°]", "O1": "1 Rh at 2.01 Å, 1 Mg at 2.07 Å and 2 Bi at 2.28 and 2.37 Å", "O2": "1 Rh at 2.03 Å, 1 Mg at 2.09 Å and 3 Bi (1 at 2.31, 1 at 2.41 and 1 at 2.93 Å)", "O3": "1 Rh at 2.00 Å, 1 Mg at 2.12 Å and 3 Bi (1 at 2.44, 1 at 2.53 and 1 at 2.91 Å)"}, "shortest_distances_of_other_pairs_Å": {"Bi–Mg": 3.1, "Bi–Rh": 3.24, "Bi–Bi": 3.72, "Mg–Rh": 3.91}, "lowest_mixture_of_other_formulas": [{"formula": "Bi2Rh2O7", "space_group": "Fd-3m", "share_of_atoms": 0.55, "formation_energy_eV_per_atom": -1.126, "structure_is_from": "the Materials Project"}, {"formula": "Bi2O3", "space_group": "P2_1/c", "share_of_atoms": 0.25, "formation_energy_eV_per_atom": -1.284, "structure_is_from": "the Materials Project"}, {"formula": "MgO", "space_group": "Fm-3m", "share_of_atoms": 0.2, "formation_energy_eV_per_atom": -2.973, "structure_is_from": "the Materials Project"}], "energy_above_that_mixture_meV_per_atom": 40}, "structure": {"cell": {"a": 5.443, "b": 5.738, "c": 9.454, "beta": 124.16}, "sites": [["Bi", "4e", 0.2392, 0.0623, 0.7329], ["Mg", "2a", 0, 0, 0], ["Rh", "2d", 0.5, 0, 0.5], ["O", "4e", 0.1548, 0.0378, 0.2555], ["O", "4e", 0.2117, 0.6815, 0.0295], ["O", "4e", 0.3609, 0.2177, 0.059]], "relaxed_in": "r²SCAN", "before_relaxation": {"source": "a calculated one from the Alexandria database", "space_group": "P2_1/c", "cell": {"a": 5.498, "b": 5.799, "c": 9.558, "beta": 124.43}, "sites": [["Bi", "4e", 0.2453, 0.0614, 0.736], ["Mg", "2a", 0, 0, 0], ["Rh", "2d", 0.5, 0, 0.5], ["O", "4e", 0.1495, 0.0405, 0.255], ["O", "4e", 0.2179, 0.6829, 0.0344], ["O", "4e", 0.3666, 0.2129, 0.0611]]}}, "notes_on_the_results": {"notes": ["Through its 8 O, Bi shares faces with 1 Mg and 1 Rh, edges with 4 Bi, 2 Mg and 2 Rh, and corners with 6 Bi, 1 Mg and 1 Rh. Through its 6 O, Mg shares faces with 2 Bi, edges with 4 Bi, and corners with 2 Bi and 6 Rh. Through its 6 O, Rh shares faces with 2 Bi, edges with 4 Bi, and corners with 2 Bi and 6 Mg.", "It has no gap, as the valence and conduction bands overlap, by at least 0.38 eV.", "With spin–orbit coupling it has no gap, as the valence and conduction bands, of both spins together, overlap by at least 0.40 eV. Without it there is none, as they overlap by at least 0.38 eV. The two overlaps come from different k-points, so a change in them needn't all be the coupling's."]}, "run_times": {"relaxation_and_ground_state": ["The learned potential PET-MAD, first guess at the structure, which DFT may not use (20 atoms): 13 s on 4 vCPUs (AMD EPYC).", "r²SCAN single point (20 atoms, 36 k-points, spin-polarised): 21 s on 4 vCPUs (AMD EPYC).", "r²SCAN single point, 19 runs: from 7 s (20 atoms, 120 k-points, light settings) to 2.6 min (80 atoms, 120 k-points, spin-polarised) on 16 vCPUs (AMD EPYC), summing to 13 min.", "r²SCAN relaxation, 4 runs (spin-polarised): from 50 s (20 atoms, 168 k-points, 7 steps) to 4.0 min (80 atoms, 120 k-points, 5 steps) on 16 vCPUs (AMD EPYC), summing to 8.7 min.", "r²SCAN single point with band energies, 4 runs (20 atoms, 480 k-points, spin-polarised): from 40 s (bands at 25 k-points) to 69 s (bands at 272 k-points) on 16 vCPUs (AMD EPYC), summing to 3.3 min.", "r²SCAN single point with density of states (20 atoms, 72 k-points, 576-point k-mesh for the density of states, spin-polarised): 27 s on 16 vCPUs (AMD EPYC).", "r²SCAN+SOC single point with density of states (20 atoms, 72 k-points, 576-point k-mesh for the density of states): 6.0 min on 16 vCPUs (AMD EPYC).", "r²SCAN+SOC single point with band energies (20 atoms, 72 k-points, bands at 20 k-points): 3.6 min on 16 vCPUs (AMD EPYC).", "Together these used 9.3 vCPU-hours."]}}